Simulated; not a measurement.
{"material": "amorphous SiO₂/largely crystalline HfO₂ with an oxide layer of 75% Sc and 25% Zr", "family": "dipole layers between amorphous silica and largely crystalline hafnia", "design": {"dopant": "Sc", "codopant": "Zr", "share": 25}, "added_cations_1e14_per_cm2": {"Sc": 5.44, "Zr": 1.81}, "method": "Learned potentials made this structure. NEP89 quenched the two films, and PET-MAD relaxed them, and then, with every mass set to 25 u, melted the middle of the stack at 5000 K, held it at 3200 K for 4.5 ps, cooled it to 1400 K in 9 ps and then to 100 K, and relaxed it. r²SCAN at 500 eV (PAW, Γ point, dipole correction) then relaxed it for up to 12 steps, towards 0.12 eV/Å. Atoms tagged 0 stayed where the potentials put them, and those tagged 2 moved as one body. The undoped stacks' and crystalline oxides' values were calculated beforehand in the DFT code, with the same PAW files. A threshold shift is the vacuum step of a blank, which is the same stack with a layer of HfO₂, less this stack's.", "check_against_measurements": "This method missed its check: for six elements, differences between mean shifts were 0.32 V off, where 0.25 was allowed and predicting no change gives 0.44. That supports a large change's direction, and not its size. The other quantities are unchecked. Measured with Sc alone, in other stacks: −0.05 V for a whole film of its oxide, with fixed charge taken out (Adachi et al., ECS Transactions 11(4), 157, 2007). No measured shift was compared for Zr.", "limits": "There is no silicon channel, gate metal or fixed charge, and the layer was put at the interface by hand. The potentials have no explicit long-range electrostatics. PET-MAD's energies favour large dipoles more than r²SCAN's do, so it probably exaggerates differences between layers. The slab's free faces can set its gap. The melt's height is fixed by an assumed volume for each oxide, which the added thickness mostly repeats.", "note": "This is one small glass. Its step scatters from glass to glass by 0.6 to 1.2 V, depending on the layer, so only the mean of many is a prediction. A state's shares are as the DFT code divides it among the atoms, and another division would give other shares.", "zero_of_the_shifts": "The blank only adds HfO₂ to HfO₂, which should shift nothing, yet its vacuum step lies 0.26 ± 0.05 V from that of the stack with no layer, for an unknown cause. So the zero of these shifts is unsure by about that much, and those from the blank were mostly more negative than the measured ones. This layer's mean shift is negative from the blank and positive from the stack with no layer, so the calculation doesn't show which way it moves a threshold.", "threshold_shift_of_all_cells_V": {"mean": -0.124, "standard_error": 0.065, "cells": 127, "mean_from_the_stack_with_no_layer": 0.14}, "r2SCAN": {"vacuum_step_hafnia_less_silica_eV": -3.065, "slab_gap_eV": 3.174, "highest_filled_state_shares": {"O": 0.95, "Si": 0.04, "Hf": 0.0, "Sc": 0.01, "Zr": 0.0}, "lowest_empty_state_shares": {"O": 0.4, "Si": 0.0, "Hf": 0.59, "Sc": 0.01, "Zr": 0.0}, "threshold_shift_V": 1.92, "largest_force_left_eV_per_angstrom": 0.075, "dopants": {"Sc": {"effective_coordination_number": 4.66, "oxygen_bond_angstrom": 2.068, "share_of_its_oxygens_on_Si": 0.46, "share_of_its_oxygens_on_Hf": 0.64}, "Zr": {"effective_coordination_number": 6.04, "oxygen_bond_angstrom": 2.108, "share_of_its_oxygens_on_Si": 0.18, "share_of_its_oxygens_on_Hf": 0.73}}, "Si_O_Si_bridges": 40, "oxygens_on_one_Si": 17, "O_O_bonds": 0}, "structure_from_the_learned_potentials": {"cell_angstrom": [10.5, 10.5, 29.0], "elements": "O O O O O O O O O Si O O Si Si O Si Si Si O O O O O O O Si O O O O O Si O O O O O O O O O O Si Si Si O Si O O O Si O O O Si Si O O Si Si Si O Si O Si Si O O Si O Si Si O Hf O O Hf Hf Hf O O Hf Hf O O O O Hf O O O O Hf Hf Hf Hf Hf O O O O Hf Hf O O O Hf O Hf O O O Hf Hf O O Hf O O Hf O Hf O O O Hf Hf O O O O O O Hf O O O O O O O O O O Sc Zr O Zr O Sc Sc O Sc O O O O O O O O O Sc Sc O", "tags": "011011101101010001010010001001110010000111001101111111010001000001001111211122121221111211221111112221122222122211212222221212211111221222121111111111111111111111111", "positions_angstrom": [[2.528, 2.356, 7.906], [3.133, 8.552, 11.494], [9.11, 10.488, 10.844], [9.384, 2.866, 5.633], [9.304, 10.4, 14.136], [0.161, 1.309, 12.428], [7.602, 7.525, 13.796], [5.701, 1.542, 8.291], [10.441, 5.683, 15.881], [2.277, 8.42, 9.85], [9.777, 0.232, 5.903], [1.164, 3.752, 12.504], [1.121, 2.605, 8.68], [0.31, 0.011, 13.459], [4.651, 5.591, 5.363], [5.046, 5.304, 8.517], [5.757, 1.38, 6.678], [9.906, 9.461, 9.911], [10.267, 6.33, 7.719], [0.53, 9.029, 12.92], [6.161, 8.542, 8.021], [0.676, 4.146, 8.523], [4.952, 2.607, 13.279], [8.3, 8.687, 6.351], [2.06, 7.514, 8.504], [2.782, 2.344, 6.287], [1.391, 7.049, 10.742], [6.246, 7.569, 5.578], [6.214, 5.723, 7.486], [9.487, 7.946, 10.4], [1.073, 9.538, 9.958], [10.261, 6.619, 10.896], [2.756, 3.814, 5.599], [6.211, 10.37, 6.204], [7.252, 2.247, 10.487], [10.495, 1.789, 7.838], [9.468, 9.701, 8.357], [2.093, 6.323, 6.194], [4.251, 1.66, 6.065], [3.708, 9.054, 9.175], [1.158, 2.249, 10.239], [5.723, 8.737, 10.687], [6.706, 8.83, 6.524], [8.045, 3.649, 6.219], [4.811, 7.272, 16.753], [4.656, 2.026, 10.645], [3.29, 5.213, 6.182], [5.033, 8.14, 13.184], [0.662, 3.28, 15.363], [4.828, 6.651, 9.4], [4.329, 1.621, 12.166], [5.596, 4.036, 9.341], [4.81, 0.077, 12.382], [10.378, 6.275, 12.497], [1.117, 7.121, 7.233], [5.149, 1.53, 16.676], [1.428, 1.684, 5.638], [7.371, 4.934, 5.391], [9.78, 4.975, 8.485], [1.353, 2.317, 11.846], [6.162, 5.963, 5.88], [6.855, 2.518, 6.243], [9.676, 9.382, 6.786], [8.59, 4.231, 7.659], [10.389, 1.69, 6.207], [5.126, 8.261, 9.237], [3.717, 4.89, 7.712], [0.492, 8.458, 6.541], [4.684, 9.045, 11.896], [9.561, 5.39, 10.056], [5.875, 2.454, 9.665], [6.066, 7.103, 13.886], [3.518, 9.126, 23.637], [3.465, 4.261, 17.924], [4.985, 5.921, 17.732], [1.394, 8.314, 18.323], [1.769, 2.725, 23.207], [1.77, 7.974, 23.204], [7.237, 4.125, 17.698], [7.021, 6.685, 23.573], [1.898, 0.381, 17.85], [3.518, 5.31, 22.106], [5.269, 7.973, 23.205], [0.101, 0.332, 19.886], [10.34, 0.873, 16.426], [6.858, 0.25, 19.982], [6.903, 5.503, 19.873], [0.023, 0.06, 22.106], [3.574, 8.028, 19.716], [7.1, 2.794, 19.377], [0.017, 3.876, 23.63], [5.268, 9.44, 21.817], [1.758, 1.751, 19.434], [5.278, 1.697, 19.564], [5.307, 6.921, 19.58], [8.888, 1.809, 19.557], [5.231, 4.077, 14.596], [1.904, 6.472, 14.371], [0.02, 6.686, 23.573], [3.521, 1.436, 23.579], [1.77, 4.19, 21.815], [7.203, 9.512, 18.302], [1.364, 7.048, 16.235], [8.772, 9.444, 21.813], [1.772, 1.463, 21.625], [8.773, 6.715, 21.619], [8.769, 2.723, 23.199], [0.02, 9.128, 23.631], [8.433, 1.34, 15.521], [7.016, 3.874, 23.626], [5.266, 1.461, 21.619], [7.02, 1.434, 23.57], [8.653, 6.704, 19.488], [1.892, 6.773, 19.535], [5.269, 6.712, 21.621], [1.867, 3.008, 17.674], [5.268, 2.724, 23.2], [8.769, 4.193, 21.812], [8.775, 1.464, 21.617], [0.019, 5.309, 22.105], [1.772, 6.712, 21.621], [7.02, 0.058, 22.104], [1.85, 5.651, 17.791], [3.519, 3.877, 23.632], [3.318, 7.829, 16.569], [7.018, 5.31, 22.104], [3.519, 0.059, 22.11], [0.035, 6.005, 19.982], [5.729, 7.176, 15.495], [5.606, 5.614, 13.452], [3.542, 2.845, 19.561], [3.55, 0.311, 19.941], [1.772, 9.438, 21.813], [8.771, 7.976, 23.201], [9.026, 8.406, 18.439], [3.519, 6.685, 23.576], [0.02, 1.435, 23.576], [5.267, 4.191, 21.81], [6.984, 8.03, 19.738], [7.02, 9.126, 23.63], [8.739, 5.4, 17.972], [5.405, 8.364, 17.844], [5.286, 0.398, 17.883], [1.531, 0.383, 14.426], [10.488, 4.127, 17.182], [1.696, 1.648, 15.93], [7.77, 9.653, 16.224], [10.449, 9.833, 17.785], [0.003, 2.918, 19.355], [8.792, 8.602, 14.919], [3.382, 9.465, 18.364], [5.206, 2.904, 17.673], [0.54, 4.9, 13.988], [6.689, 4.374, 15.858], [8.312, 2.207, 13.792], [8.638, 0.456, 18.166], [0.063, 8.55, 16.057], [2.722, 1.614, 12.272], [3.752, 4.36, 15.894], [6.435, 1.57, 15.765], [8.712, 2.927, 17.074], [3.754, 1.409, 15.951], [1.701, 7.55, 12.695], [8.466, 1.521, 11.851], [3.534, 5.478, 19.874]]}, "structure_after_r2SCAN": {"cell_angstrom": [10.5, 10.5, 29.0], "elements": "O O O O O O O O O Si O O Si Si O Si Si Si O O O O O O O Si O O O O O Si O O O O O O O O O O Si Si Si O Si O O O Si O O O Si Si O O Si Si Si O Si O Si Si O O Si O Si Si O Hf O O Hf Hf Hf O O Hf Hf O O O O Hf O O O O Hf Hf Hf Hf Hf O O O O Hf Hf O O O Hf O Hf O O O Hf Hf O O Hf O O Hf O Hf O O O Hf Hf O O O O O O Hf O O O O O O O O O O Sc Zr O Zr O Sc Sc O Sc O O O O O O O O O Sc Sc O", "tags": "011011101101010001010010001001110010000111001101111111010001000001001111211122121221111211221111112221122222122211212222221212211111221222121111111111111111111111111", "positions_angstrom": [[2.528, 2.356, 7.906], [3.05, 8.506, 11.437], [9.056, 10.441, 10.837], [9.384, 2.866, 5.633], [9.148, 10.324, 13.977], [0.086, 1.265, 12.388], [7.441, 7.38, 13.651], [5.701, 1.542, 8.291], [10.232, 5.594, 15.759], [2.252, 8.434, 9.824], [9.777, 0.232, 5.903], [1.045, 3.716, 12.432], [1.121, 2.605, 8.68], [0.178, -0.093, 13.336], [4.651, 5.591, 5.363], [5.046, 5.304, 8.517], [5.757, 1.38, 6.678], [9.869, 9.43, 9.901], [10.267, 6.33, 7.719], [0.391, 8.928, 12.796], [6.161, 8.542, 8.021], [0.676, 4.146, 8.523], [4.936, 2.529, 13.19], [8.3, 8.687, 6.351], [2.06, 7.514, 8.504], [2.782, 2.344, 6.287], [1.298, 6.99, 10.712], [6.246, 7.569, 5.578], [6.214, 5.723, 7.486], [9.413, 7.921, 10.359], [1.028, 9.519, 9.964], [10.172, 6.595, 10.866], [2.756, 3.814, 5.599], [6.211, 10.37, 6.204], [7.147, 2.222, 10.517], [10.495, 1.789, 7.838], [9.468, 9.701, 8.357], [2.093, 6.323, 6.194], [4.251, 1.66, 6.065], [3.692, 9.08, 9.165], [1.139, 2.186, 10.219], [5.68, 8.706, 10.686], [6.706, 8.83, 6.524], [8.045, 3.649, 6.219], [4.601, 7.164, 16.592], [4.543, 1.983, 10.584], [3.29, 5.213, 6.182], [4.877, 8.087, 13.145], [0.438, 3.171, 15.244], [4.799, 6.656, 9.385], [4.245, 1.567, 12.102], [5.56, 4.036, 9.366], [4.702, 0.026, 12.343], [10.24, 6.253, 12.468], [1.117, 7.121, 7.233], [4.972, 1.401, 16.507], [1.428, 1.684, 5.638], [7.371, 4.934, 5.391], [9.78, 4.975, 8.485], [1.278, 2.27, 11.817], [6.162, 5.963, 5.88], [6.855, 2.518, 6.243], [9.676, 9.382, 6.786], [8.59, 4.231, 7.659], [10.389, 1.69, 6.207], [5.101, 8.261, 9.212], [3.717, 4.89, 7.712], [0.492, 8.458, 6.541], [4.596, 9.002, 11.847], [9.492, 5.356, 10.043], [5.797, 2.446, 9.656], [5.9, 6.997, 13.763], [3.303, 8.982, 23.456], [3.266, 4.111, 17.745], [4.708, 5.816, 17.572], [1.187, 8.178, 18.165], [1.554, 2.581, 23.026], [1.554, 7.83, 23.024], [7.038, 3.986, 17.598], [6.806, 6.541, 23.392], [1.703, 0.247, 17.68], [3.303, 5.166, 21.925], [5.054, 7.829, 23.024], [-0.11, 0.191, 19.716], [10.158, 0.776, 16.3], [6.652, 0.087, 19.81], [6.685, 5.355, 19.673], [-0.193, -0.084, 21.925], [3.365, 7.887, 19.544], [6.888, 2.642, 19.268], [-0.198, 3.732, 23.449], [5.053, 9.296, 21.636], [1.559, 1.609, 19.266], [5.084, 1.543, 19.389], [5.095, 6.795, 19.403], [8.691, 1.671, 19.368], [5.098, 4.001, 14.476], [1.752, 6.35, 14.293], [-0.195, 6.542, 23.392], [3.305, 1.292, 23.398], [1.554, 4.045, 21.634], [7.014, 9.36, 18.121], [1.159, 6.943, 16.107], [8.556, 9.3, 21.632], [1.556, 1.319, 21.444], [8.557, 6.571, 21.438], [8.554, 2.579, 23.019], [-0.195, 8.983, 23.45], [8.276, 1.235, 15.401], [6.801, 3.73, 23.445], [5.051, 1.317, 21.438], [6.805, 1.29, 23.389], [8.454, 6.566, 19.308], [1.691, 6.629, 19.361], [5.054, 6.568, 21.44], [1.645, 2.887, 17.536], [5.052, 2.58, 23.019], [8.553, 4.048, 21.631], [8.56, 1.32, 21.436], [-0.197, 5.165, 21.924], [1.556, 6.567, 21.441], [6.804, -0.086, 21.923], [1.674, 5.528, 17.621], [3.304, 3.733, 23.452], [3.12, 7.749, 16.405], [6.803, 5.165, 21.924], [3.304, -0.085, 21.93], [-0.169, 5.862, 19.81], [5.566, 7.024, 15.374], [5.416, 5.527, 13.301], [3.348, 2.688, 19.387], [3.337, 0.156, 19.774], [1.557, 9.294, 21.632], [8.555, 7.832, 23.02], [8.835, 8.252, 18.269], [3.304, 6.54, 23.396], [-0.196, 1.291, 23.396], [5.052, 4.047, 21.63], [6.784, 7.882, 19.567], [6.804, 8.981, 23.449], [8.556, 5.253, 17.824], [5.204, 8.238, 17.687], [5.098, 0.264, 17.71], [1.38, 0.216, 14.351], [10.284, 4.011, 17.035], [1.514, 1.544, 15.786], [7.622, 9.497, 16.055], [10.242, 9.697, 17.599], [-0.187, 2.778, 19.24], [8.649, 8.498, 14.705], [3.164, 9.324, 18.182], [5.032, 2.766, 17.525], [0.344, 4.828, 13.882], [6.538, 4.287, 15.759], [8.205, 2.184, 13.737], [8.438, 0.302, 18.0], [-0.125, 8.453, 15.885], [2.648, 1.611, 12.31], [3.573, 4.19, 15.747], [6.27, 1.452, 15.621], [8.517, 2.768, 17.022], [3.564, 1.301, 15.81], [1.628, 7.469, 12.628], [8.37, 1.464, 11.811], [3.323, 5.334, 19.726]]}, "run_times": ["melt and quench of 2 cells with the learned potential PET-MAD, 64 runs (165 atoms): 1,986 to 4,777 s each on 4 vCPUs (AMD EPYC, Intel Xeon).", "r²SCAN relaxation, 128 runs (165 atoms): 116 to 967 s each on 16 vCPUs (AMD EPYC, Intel Xeon).", "HSE06 single point, 4 runs (165 atoms): 430 to 681 s each on 16 vCPUs (AMD EPYC)."]}